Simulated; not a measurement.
{"formula": "NH4I3", "space_group": "Pnma", "property": "electric field gradients and quadrupole couplings", "method": {"name": "r²SCAN+rVV10", "program": "dft", "known_error": "In our tests on 74 crystals, 83 quadrupole couplings of various elements lay typically 10% from the measured ones, and within 25% four times in five, though small ones can be far off."}, "notes": ["The gradients are for atoms at rest. Vzz is the tensor's principal value of largest size. A coupling is the size of eQVzz/h, for the isotope's tabulated quadrupole moment Q (Stone, IAEA, INDC(NDS)-0833, 2021). A site's number counts its element's sites in the structure's order.", "Spin–orbit coupling is left out, which can move the gradients at and beside I. In our tests it moved some heavy elements' by next to nothing, and Bi's in Bi₂Se₃ by over half.", "Our tests had no ²H, and no ¹⁴N in a molecule. Where water or a CH₃, NH₃ or NH₄ group turns, a measured coupling is an average, and can be far smaller.", "The remaining notes are on the crystal's structure and ground state.", "With spin–orbit coupling a gap in r²SCAN+rVV10 is usually too narrow, so it needn't be nearer the real one than the gap without."], "caution": "Some of these results are doubtful; see the notes after them.", "structure": {"cell": {"a": 10.712, "b": 6.556, "c": 9.499}, "sites": [["N", "4c", 0.1582, 0.25, 0.0189], ["H", "4c", 0.0693, 0.25, 0.0605], ["H", "4c", 0.2223, 0.25, 0.1], ["H", "8d", 0.1698, 0.1217, 0.9579], ["I", "4c", 0.1198, 0.25, 0.5473], ["I", "4c", 0.342, 0.25, 0.3376], ["I", "4c", 0.4172, 0.25, 0.7618]], "relaxed_in": "r²SCAN+rVV10", "starting_structure": "a calculated one from the Materials Project"}, "values": {"sites": {"N": {"Vzz_1e21_V_per_m2": -0.126, "asymmetry": 0.88, "isotope": "14N", "quadrupole_coupling_size_MHz": 0.062, "highest_NQR_line_MHz": 0.061}, "H1": {"Vzz_1e21_V_per_m2": 2.94, "asymmetry": 0.0, "isotope": "2H", "quadrupole_coupling_size_MHz": 0.203, "highest_NQR_line_MHz": 0.153}, "H2": {"Vzz_1e21_V_per_m2": 2.91, "asymmetry": 0.0, "isotope": "2H", "quadrupole_coupling_size_MHz": 0.201, "highest_NQR_line_MHz": 0.151}, "H3": {"Vzz_1e21_V_per_m2": 2.99, "asymmetry": 0.0, "isotope": "2H", "quadrupole_coupling_size_MHz": 0.206, "highest_NQR_line_MHz": 0.155}, "I1": {"Vzz_1e21_V_per_m2": 138, "asymmetry": 0.06, "Vzz_axis": "towards a neighbouring I", "isotope": "127I", "quadrupole_coupling_size_MHz": 2289, "highest_NQR_line_MHz": 686}, "I2": {"Vzz_1e21_V_per_m2": 36.5, "asymmetry": 0.13, "Vzz_axis": "at 80° to the line to its nearest atom, an H", "isotope": "127I", "quadrupole_coupling_size_MHz": 607, "highest_NQR_line_MHz": 182}, "I3": {"Vzz_1e21_V_per_m2": 94.9, "asymmetry": 0.05, "Vzz_axis": "towards a neighbouring I", "isotope": "127I", "quadrupole_coupling_size_MHz": 1578, "highest_NQR_line_MHz": 473}}}, "ground_state": {"method": "r²SCAN+rVV10", "program": "dft", "energy_above_hull_meV_per_atom": 0, "magnetic_order": "none"}, "notes_on_the_results": {"notes": ["By Löwdin's projections, I1's p orbital along the axis of Vzz holds 1.09 electrons, and the two across it 1.96 each on average; I2's p orbital along the axis of Vzz holds 1.64 electrons, and the two across it 1.89 each on average; I3's p orbital along the axis of Vzz holds 1.31 electrons, and the two across it 1.97 each on average. These counts move charge from anions to cations, so they compare only between sites with like neighbours, and to about 0.03 electron. In our tests such counts followed large changes of a gradient, but not always those of about 10%.", "Where the asymmetry is near 1, Vzz's sign and axis say little.", "The remaining notes are on the crystal's structure and ground state.", "In our tests on crystals of molecules, so narrow a gap in r²SCAN+rVV10 was typically 25 to 40% narrower than HSE06's, which may itself be too narrow."]}, "run_times": {"this_property": ["r²SCAN+rVV10 single point with electric field gradients (32 atoms, 60 k-points): 9 s on 16 vCPUs (AMD EPYC).", "r²SCAN+rVV10 single point (32 atoms, 60 k-points): 24 s on 16 vCPUs (Intel Xeon).", "Together these used 8.8 vCPU-minutes."]}}